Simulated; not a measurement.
{"formula": "VMoO5", "space_group": "Cm", "property": "altermagnetism and spin splitting", "method": {"name": "r²SCAN+U (U = 1 eV on V and 2.7 eV on Mo)", "program": "dft", "known_error": "Its classing of a given order agreed with a second analysis for all 137 antiferromagnets in our tests, so it is as sure as the calculated order and structure."}, "notes": ["The remaining notes are on the crystal's structure and ground state.", "r²SCAN+U can choose the wrong magnetic order, or give one to a crystal that really has none.", "A U can give moments to a compound with one d electron that really has none, as it does the metal SrVO₃, and VO₂, whose ions really pair."], "caution": "The crystal's structure or ground state is in some doubt; see the notes after the results.", "values": {"is_altermagnet": false, "largest_spin_moment_within_a_sphere_μB": 0.63}, "measured": ["Measured on VMoO5 (P4/n): ordered moment 0.41 μB (for V, 2 K, neutron powder diffraction)."], "structure": {"cell": {"a": 9.396, "b": 3.748, "c": 6.48, "beta": 131.94}, "sites": [["V", "2a", 0, 0, 0], ["Mo", "2a", 0.1272, 0, 0.675], ["O", "2a", 0.0494, 0, 0.3445], ["O", "2a", 0.2147, 0, 0.1134], ["O", "2a", 0.4149, 0, 0.9339], ["O", "2a", 0.6853, 0, 0.7521], ["O", "2a", 0.916, 0, 0.619]], "relaxed_in": "r²SCAN+U (U = 1 eV on V and 2.7 eV on Mo)", "starting_structure": "a calculated one from the Materials Project"}, "ground_state": {"method": "r²SCAN+U", "program": "dft", "energy_above_hull_meV_per_atom": 64, "magnetic_order": "antiferromagnetic"}, "notes_on_the_results": {"notes": ["In the calculated order, spins are opposed in all of the V–V pairs at 3.75 Å and in half at 5.06 Å. The real crystal's pattern can be another.", "It isn't an altermagnet, since a translation takes one spin's atoms to the other's, which makes the two spins' bands the same at every k-point. None of the orders that were searched is one.", "The remaining notes are on the crystal's structure and ground state.", "The crystal lies 64 meV per atom above another structure of this formula, one from our own calculations in space group P4/n.", "Another structure of this formula, one from the Materials Project in space group P4/n, lies 45 meV per atom below the crystal."]}}